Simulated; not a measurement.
{"material": "amorphous SiO₂/largely crystalline HfO₂ with an oxide layer of 75% V and 25% Lu", "family": "dipole layers between amorphous silica and largely crystalline hafnia", "design": {"dopant": "Lu", "codopant": "V", "share": 75}, "added_cations_1e14_per_cm2": {"Lu": 1.81, "V": 5.44}, "method": "Learned potentials made this structure. NEP89 quenched the two films, and PET-MAD relaxed them, and then, with every mass set to 25 u, melted the middle of the stack at 5000 K, held it at 3200 K for 4.5 ps, cooled it to 1400 K in 9 ps and then to 100 K, and relaxed it. r²SCAN at 500 eV (PAW, Γ point, dipole correction) then relaxed it for up to 12 steps, towards 0.12 eV/Å. Atoms tagged 0 stayed where the potentials put them, and those tagged 2 moved as one body. The undoped stacks' and crystalline oxides' values were calculated beforehand in the DFT code, with the same PAW files. A threshold shift is the vacuum step of a blank, which is the same stack with a layer of HfO₂, less this stack's.", "check_against_measurements": "This method missed its check: for six elements, differences between mean shifts were 0.32 V off, where 0.25 was allowed and predicting no change gives 0.44. That supports a large change's direction, and not its size. The other quantities are unchecked. No measured shift was compared for Lu. No measured shift was compared for V.", "limits": "There is no silicon channel, gate metal or fixed charge, and the layer was put at the interface by hand. The potentials have no explicit long-range electrostatics. PET-MAD's energies favour large dipoles more than r²SCAN's do, so it probably exaggerates differences between layers. The slab's free faces can set its gap. The melt's height is fixed by an assumed volume for each oxide, which the added thickness mostly repeats.", "note": "This is one small glass. Its step scatters from glass to glass by 0.6 to 1.2 V, depending on the layer, so only the mean of many is a prediction. A state's shares are as the DFT code divides it among the atoms, and another division would give other shares.", "zero_of_the_shifts": "The blank only adds HfO₂ to HfO₂, which should shift nothing, yet its vacuum step lies 0.26 ± 0.05 V from that of the stack with no layer, for an unknown cause. So the zero of these shifts is unsure by about that much, and those from the blank were mostly more negative than the measured ones. This layer's mean shift is negative from the blank and positive from the stack with no layer, so the calculation doesn't show which way it moves a threshold.", "threshold_shift_of_all_cells_V": {"mean": -0.112, "standard_error": 0.066, "cells": 127, "mean_from_the_stack_with_no_layer": 0.15}, "r2SCAN": {"vacuum_step_hafnia_less_silica_eV": -0.707, "slab_gap_eV": 1.57, "highest_filled_state_shares": {"Si": 0.0, "O": 0.92, "Hf": 0.07, "V": 0.0, "Lu": 0.0}, "lowest_empty_state_shares": {"Si": 0.01, "O": 0.29, "Hf": 0.01, "V": 0.68, "Lu": 0.0}, "threshold_shift_V": -0.666, "largest_force_left_eV_per_angstrom": 0.086, "dopants": {"Lu": {"effective_coordination_number": 4.77, "oxygen_bond_angstrom": 2.184, "share_of_its_oxygens_on_Si": 0.62, "share_of_its_oxygens_on_Hf": 0.38}, "V": {"effective_coordination_number": 4.0, "oxygen_bond_angstrom": 1.719, "share_of_its_oxygens_on_Si": 0.24, "share_of_its_oxygens_on_Hf": 0.68}}, "Si_O_Si_bridges": 40, "oxygens_on_one_Si": 16, "O_O_bonds": 0}, "structure_from_the_learned_potentials": {"cell_angstrom": [10.5, 10.5, 30.0], "elements": "Si Si Si O Si O Si O O O O Si Si Si Si O O Si O Si Si O O Si O Si O O Si O O Si O Si O Si Si O Si Si Si O O O O O O O O Si O O O O Si O O O O O O O O O O O O O O O O O O Hf Hf O O O O O O O O O Hf O O O O O O O O Hf O O O Hf O Hf O O Hf O Hf Hf Hf O O O Hf O O Hf Hf O O Hf O O Hf Hf O O O Hf Hf O O Hf Hf O Hf O O O O Hf Hf O O Hf O O O O O V V O O O O V O O O O O V Lu V V O O O Lu O O O", "tags": "10111100011101110101110110100110100001000111000001010100100100000101011121111211211122212221211122121122112222222211222211212111121121211212122111111111111111111111111111", "positions_angstrom": [[3.008, 7.18, 11.285], [4.583, 10.281, 6.292], [5.722, 6.134, 11.16], [0.878, 0.437, 11.341], [1.833, 9.936, 10.504], [8.465, 3.973, 10.247], [7.96, 3.932, 8.678], [3.571, 0.845, 5.534], [2.392, 4.998, 7.796], [2.767, 4.14, 13.156], [5.981, 6.97, 9.822], [10.196, 5.194, 16.1], [2.43, 1.911, 6.051], [5.545, 2.474, 13.15], [4.496, 3.349, 10.487], [2.925, 0.473, 9.877], [4.439, 0.126, 7.895], [2.011, 4.517, 11.799], [9.932, 1.533, 7.55], [9.448, 3.809, 11.58], [9.796, 0.794, 11.35], [4.453, 6.733, 12.006], [4.771, 2.489, 9.073], [3.169, 9.085, 16.895], [5.501, 4.604, 10.722], [3.667, 1.329, 8.697], [3.24, 6.663, 9.766], [2.744, 3.464, 5.623], [8.448, 7.494, 6.849], [6.075, 6.394, 15.051], [4.405, 1.818, 14.164], [3.612, 7.319, 6.579], [0.933, 5.65, 15.112], [7.721, 10.218, 6.111], [0.664, 5.128, 5.93], [2.115, 6.365, 8.628], [6.062, 6.389, 8.318], [9.475, 2.23, 11.975], [2.249, 4.91, 6.171], [8.604, 1.15, 8.404], [9.87, 1.815, 5.947], [2.976, 3.903, 10.578], [0.774, 9.087, 9.572], [9.248, 7.728, 10.79], [9.361, 3.34, 5.609], [0.924, 1.578, 5.482], [7.606, 2.42, 8.219], [9.434, 7.773, 8.127], [8.337, 8.736, 5.809], [10.262, 7.801, 9.49], [4.711, 6.505, 7.458], [4.882, 2.343, 11.689], [7.852, 10.403, 7.723], [9.138, 10.221, 12.345], [9.651, 4.77, 6.353], [9.295, 4.494, 7.926], [0.681, 6.463, 9.358], [6.132, 10.405, 5.765], [3.072, 6.178, 5.523], [7.014, 6.348, 12.14], [4.128, 8.732, 5.993], [7.008, 7.414, 7.543], [8.808, 6.131, 6.019], [6.715, 4.896, 8.307], [2.352, 7.602, 7.589], [1.899, 6.182, 11.874], [8.712, 0.802, 5.367], [2.645, 8.764, 11.345], [2.51, 1.845, 7.678], [9.074, 0.748, 9.888], [6.869, 9.021, 12.02], [0.529, 4.097, 11.321], [8.535, 1.64, 24.559], [3.285, 6.639, 20.435], [6.924, 0.094, 16.976], [7.462, 8.518, 16.753], [5.969, 10.019, 18.768], [8.505, 3.391, 22.605], [9.655, 1.765, 21.005], [2.203, 7.777, 16.694], [0.851, 8.626, 24.633], [1.924, 5.174, 20.316], [9.63, 5.01, 20.975], [8.418, 0.563, 18.252], [4.66, 5.128, 23.089], [8.539, 8.633, 24.569], [8.502, 10.38, 22.613], [1.554, 2.702, 19.551], [5.78, 3.382, 22.793], [3.29, 1.633, 24.571], [8.508, 6.891, 22.603], [0.348, 1.51, 17.081], [0.535, 6.885, 22.804], [3.372, 3.302, 20.509], [7.12, 5.032, 20.483], [5.924, 10.074, 14.9], [3.291, 8.624, 24.559], [7.249, 6.882, 24.185], [4.506, 8.353, 20.737], [9.915, 5.137, 23.09], [10.298, 8.656, 17.57], [7.337, 1.917, 16.296], [7.244, 3.386, 24.185], [3.256, 6.862, 22.611], [8.213, 6.638, 20.516], [1.33, 0.91, 18.609], [9.915, 8.632, 23.102], [3.25, 10.385, 22.614], [3.251, 3.373, 22.605], [3.289, 5.12, 24.565], [9.916, 1.634, 23.097], [0.848, 1.635, 24.627], [0.846, 5.134, 24.623], [7.247, 10.384, 24.193], [9.315, 8.454, 15.868], [0.443, 4.904, 17.485], [0.528, 3.384, 22.807], [2.0, 10.38, 24.203], [6.1, 8.63, 24.617], [0.529, 10.382, 22.819], [8.611, 0.191, 20.4], [0.322, 4.503, 19.401], [6.094, 5.133, 24.614], [4.328, 1.768, 20.998], [8.536, 5.141, 24.556], [9.042, 2.332, 17.129], [7.625, 10.331, 13.587], [3.117, 9.964, 15.47], [7.158, 1.545, 20.457], [1.999, 6.876, 24.196], [6.074, 7.107, 16.887], [0.118, 10.224, 19.561], [4.659, 1.634, 23.095], [7.197, 8.956, 20.897], [6.097, 1.639, 24.618], [9.733, 6.671, 19.134], [9.581, 8.498, 20.815], [4.667, 8.628, 23.092], [8.023, 3.266, 20.632], [5.774, 10.383, 22.809], [3.036, 7.221, 14.178], [1.999, 3.38, 24.194], [5.781, 6.878, 22.794], [6.675, 7.312, 19.044], [1.644, 7.86, 19.683], [4.023, 6.258, 18.539], [4.165, 3.402, 18.606], [1.686, 7.24, 15.111], [0.092, 8.281, 19.292], [4.401, 5.075, 20.997], [4.918, 0.982, 16.779], [9.067, 3.387, 18.836], [2.692, 10.087, 18.048], [4.518, 0.492, 15.267], [0.513, 8.362, 14.665], [9.057, 6.371, 15.907], [8.472, 8.008, 13.727], [5.866, 3.978, 13.671], [4.658, 8.48, 17.002], [5.961, 8.719, 19.812], [7.673, 5.012, 14.392], [4.482, 4.792, 17.708], [8.028, 7.835, 12.107], [6.142, 5.079, 17.408], [8.6, 10.287, 15.341], [9.263, 3.902, 15.721], [4.17, 5.32, 14.192], [8.914, 4.662, 12.811], [3.725, 4.813, 16.2], [6.877, 1.576, 13.196]]}, "structure_after_r2SCAN": {"cell_angstrom": [10.5, 10.5, 30.0], "elements": "Si Si Si O Si O Si O O O O Si Si Si Si O O Si O Si Si O O Si O Si O O Si O O Si O Si O Si Si O Si Si Si O O O O O O O O Si O O O O Si O O O O O O O O O O O O O O O O O O Hf Hf O O O O O O O O O Hf O O O O O O O O Hf O O O Hf O Hf O O Hf O Hf Hf Hf O O O Hf O O Hf Hf O O Hf O O Hf Hf O O O Hf Hf O O Hf Hf O Hf O O O O Hf Hf O O Hf O O O O O V V O O O O V O O O O O V Lu V V O O O Lu O O O", "tags": "10111100011101110101110110100110100001000111000001010100100100000101011121111211211122212221211122121122112222222211222211212111121121211212122111111111111111111111111111", "positions_angstrom": [[2.942, 7.169, 11.299], [4.583, 10.281, 6.292], [5.608, 6.096, 11.152], [0.82, 0.431, 11.352], [1.789, 9.939, 10.519], [8.402, 3.972, 10.254], [7.96, 3.932, 8.678], [3.571, 0.845, 5.534], [2.392, 4.998, 7.796], [2.634, 4.031, 13.086], [5.939, 6.938, 9.829], [9.953, 4.861, 16.137], [2.43, 1.911, 6.051], [5.338, 2.198, 13.129], [4.396, 3.311, 10.484], [2.884, 0.46, 9.86], [4.439, 0.126, 7.895], [1.912, 4.479, 11.742], [9.932, 1.533, 7.55], [9.355, 3.781, 11.593], [9.727, 0.776, 11.379], [4.378, 6.726, 12.024], [4.771, 2.489, 9.073], [2.915, 8.767, 16.879], [5.386, 4.563, 10.752], [3.667, 1.329, 8.697], [3.218, 6.675, 9.778], [2.744, 3.464, 5.623], [8.448, 7.494, 6.849], [5.917, 6.081, 15.06], [4.181, 1.452, 14.048], [3.612, 7.319, 6.579], [0.7, 5.297, 15.155], [7.721, 10.218, 6.111], [0.664, 5.128, 5.93], [2.115, 6.365, 8.628], [6.062, 6.389, 8.318], [9.396, 2.212, 11.995], [2.249, 4.91, 6.171], [8.604, 1.15, 8.404], [9.87, 1.815, 5.947], [2.876, 3.875, 10.514], [0.736, 9.065, 9.601], [9.235, 7.622, 10.791], [9.361, 3.34, 5.609], [0.924, 1.578, 5.482], [7.606, 2.42, 8.219], [9.434, 7.773, 8.127], [8.337, 8.736, 5.809], [10.25, 7.767, 9.496], [4.711, 6.505, 7.458], [4.716, 2.244, 11.646], [7.852, 10.403, 7.723], [9.066, 10.218, 12.39], [9.651, 4.77, 6.353], [9.295, 4.494, 7.926], [0.674, 6.439, 9.338], [6.132, 10.405, 5.765], [3.072, 6.178, 5.523], [6.914, 6.22, 12.12], [4.128, 8.732, 5.993], [7.008, 7.414, 7.543], [8.808, 6.131, 6.019], [6.715, 4.896, 8.307], [2.352, 7.602, 7.589], [1.834, 6.143, 11.834], [8.712, 0.802, 5.367], [2.59, 8.758, 11.375], [2.51, 1.845, 7.678], [9.045, 0.738, 9.895], [6.866, 8.889, 11.883], [0.415, 4.105, 11.297], [8.084, 1.291, 24.572], [2.881, 6.302, 20.468], [6.646, -0.235, 16.952], [7.215, 8.198, 16.737], [5.662, 9.683, 18.75], [8.054, 3.042, 22.617], [9.24, 1.423, 21.005], [1.938, 7.457, 16.738], [0.4, 8.277, 24.645], [1.512, 4.856, 20.354], [9.211, 4.648, 20.983], [8.096, 0.234, 18.256], [4.209, 4.779, 23.101], [8.088, 8.283, 24.581], [8.051, 10.03, 22.625], [1.16, 2.354, 19.608], [5.328, 3.032, 22.805], [2.838, 1.284, 24.583], [8.057, 6.541, 22.616], [0.08, 1.138, 17.17], [0.084, 6.536, 22.816], [2.976, 2.969, 20.515], [6.711, 4.698, 20.487], [5.717, 9.744, 14.785], [2.84, 8.274, 24.572], [6.798, 6.532, 24.198], [4.104, 8.015, 20.723], [9.464, 4.787, 23.103], [10.01, 8.303, 17.585], [7.075, 1.583, 16.277], [6.793, 3.037, 24.198], [2.805, 6.513, 22.623], [7.809, 6.29, 20.528], [1.043, 0.532, 18.693], [9.464, 8.282, 23.114], [2.799, 10.036, 22.627], [2.8, 3.024, 22.618], [2.838, 4.77, 24.578], [9.465, 1.285, 23.11], [0.398, 1.285, 24.64], [0.395, 4.785, 24.635], [6.796, 10.034, 24.206], [9.082, 8.149, 15.867], [0.145, 4.582, 17.547], [0.076, 3.035, 22.819], [1.549, 10.03, 24.215], [5.649, 8.28, 24.629], [0.078, 10.032, 22.832], [8.215, -0.153, 20.408], [-0.054, 4.123, 19.447], [5.643, 4.783, 24.627], [3.89, 1.414, 20.988], [8.085, 4.791, 24.568], [8.772, 1.964, 17.156], [7.513, 10.105, 13.57], [2.886, 9.587, 15.421], [6.765, 1.199, 20.435], [1.548, 6.527, 24.208], [5.833, 6.792, 16.904], [-0.239, 9.873, 19.578], [4.208, 1.284, 23.107], [6.76, 8.612, 20.936], [5.646, 1.29, 24.63], [9.351, 6.337, 19.163], [9.154, 8.173, 20.821], [4.216, 8.278, 23.105], [7.616, 2.926, 20.63], [5.324, 10.034, 22.821], [2.828, 6.934, 14.234], [1.548, 3.031, 24.206], [5.33, 6.529, 22.807], [6.345, 7.006, 19.041], [1.258, 7.522, 19.729], [3.648, 5.955, 18.567], [3.744, 3.113, 18.582], [1.466, 6.882, 15.156], [-0.293, 7.931, 19.321], [3.995, 4.737, 21.01], [4.661, 0.624, 16.668], [8.687, 3.04, 18.832], [2.427, 9.767, 18.026], [4.282, 0.116, 15.157], [0.298, 8.006, 14.706], [8.822, 6.048, 15.901], [8.346, 7.89, 13.681], [5.67, 3.667, 13.732], [4.408, 8.152, 16.976], [5.568, 8.397, 19.809], [7.502, 4.668, 14.435], [4.133, 4.515, 17.732], [7.955, 7.657, 12.055], [5.811, 4.788, 17.482], [8.381, 10.002, 15.385], [9.038, 3.559, 15.738], [4.039, 5.103, 14.212], [8.787, 4.596, 12.84], [3.464, 4.615, 16.172], [6.676, 1.306, 13.135]]}, "run_times": ["melt and quench of 2 cells with the learned potential PET-MAD, 64 runs (170 atoms): 2,165 to 5,495 s each on 4 vCPUs (AMD EPYC, Intel Xeon).", "r²SCAN relaxation, 128 runs (170 atoms): 115 to 897 s each on 16 vCPUs (AMD EPYC, Intel Xeon).", "HSE06 single point, 4 runs (170 atoms): 672 to 1,406 s each on 16 vCPUs (AMD EPYC, Intel Xeon)."]}